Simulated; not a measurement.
{"fragment": "BH2", "formula": "BH2", "face": "Rh(211)", "about": "Part of a network of reactions for the thermal atomic layer deposition of Rh on itself. The slab was cut from the crystal at rev-vdW-DF2's lattice (a = 3.811 Å), and is 8.4 Å thick, with its lowest 50% of atoms held. It has (111) terraces three atoms wide, between (100) steps. In rev-vdW-DF2's tests of this slab with Cl, CO and an adatom, a finer k-mesh than the energies' moved an energy of adsorption by up to 0.02 eV (1.3%), a wider cell (where the site was the same) by 0.006 eV (0.4%), and more held layers by 0.03 eV (1.7%), where the percentages are of those energies' mean size. The clean slab has no moment in rev-vdW-DF2, but r²SCAN+rVV10 has a magnetic state that is 2 meV an atom lower, which isn't used.", "method": "Plane-wave PAW DFT. rev-vdW-DF2 made the structures and vibrations, from starts that learned potentials proposed, and r²SCAN+rVV10, optB88-vdW and RPBE are single points on those structures. optB88-vdW is close kin to rev-vdW-DF2, so their agreement shows little, and RPBE has no dispersion, so it binds large fragments too weakly. A star marks what is adsorbed. Each fragment is alone in its cell on a clean face, where a film that grows is crowded and rough. Energies are electronic, with no zero-point energy unless they say so. The slab is Rh72, with its lowest 36 atoms held, in a cell of 1.07 nm² by 25 Å, with a dipole correction. Its k-mesh is 2×2 shifted for structures and 3×3 for energies, which are extrapolated from a Gaussian smearing of 0.2 eV. Each energy had a search for lower electronic states. rev-vdW-DF2's also tested for a magnet, and the other methods have spin only where it found one. Free molecules and solids were relaxed in rev-vdW-DF2 too, in cells and meshes of their own, and each method has one cutoff for them and the slab. Atoms count as bonded within 1.22 times the sum of their covalent radii plus 0.1 Å, and hollows of different stacking aren't told apart. Wavenumbers are with the slab held still, so by the reduced mass the stretch of a bond to one of its atoms is too low, by up to about half where that atom is much the lighter.", "search": "The learned potential PET-MAD relaxed 32 starts, which were made by docking it at random sites. It then tried 16 changes to the lowest. Another learned potential relaxed 96 more starts. DFT relaxed 4 of the proposed structures.", "known_errors": ["Against 9 binding energies of H, O and small molecules on Ru, Rh and Ir, derived from measurements, the mean absolute error was 0.33 eV (29% of the mean size) in rev-vdW-DF2, 0.49 (43%) in r²SCAN+rVV10, 0.33 (29%) in optB88-vdW and 0.29 (25%) in RPBE. In rev-vdW-DF2, all of them were too strong. RPBE's error is mostly that of NH₃ and two alkanes, which it binds too weakly or not at all. In rev-vdW-DF2, 7 differences between them of over 0.2 eV (0.61 on average) were 25% off, and 100% had the right sign. So rev-vdW-DF2 missed our pass mark (0.2 eV and 25%, with differences under 50% off and 85% right in sign). Trends between faces are barely tested. No measured case had a halogen, a precursor or a large ligand, or was on Mo or a compound.", "A random 75 early fragments were searched again, about three times as hard and from another seed. In rev-vdW-DF2 that found a state over 0.1 eV lower (3% of a mean formation energy) in 6 of them, by at most 0.8 eV. The larger ones among them had had about 50 to 65 starts on PET-MAD, where later ones have 112."], "first_starts_that_became_something_else_on_PET-MAD": {"BH* + H*": 7, "B* + 2 H*": 3}, "formation_energy_eV": {"reaction": "BH3(g) → BH2* + 0.5 H2(g)", "rev-vdW-DF2": -2.59, "r²SCAN+rVV10": -2.85, "optB88-vdW": -2.34, "RPBE": -2.07, "range": "0.78 eV, 32% of their mean size (0.51 eV without RPBE)", "signs": "agree"}, "in_rev-vdW-DF2": {"bonded": "B to 5 Rh; H to 2 Rh; H to 1 Rh", "bonds_to_the_slab_Å": {"B1–Rh(s)": [2.09, 2.09, 2.39, 2.44, 2.44], "H2–Rh(s)": [1.94, 1.95], "H3–Rh(s)": [1.87]}, "own_bonds_Å": {"B1–H2": 1.37, "B1–H3": 1.33}, "bader_charge_e": -0.03, "bader_charges_e": {"B1": 0.73, "H2": -0.37, "H3": -0.39}, "work_function_eV": {"clean": 5.15, "with_it": 5.15}, "d_band_centre_of_the_bonded_atoms_when_clean_eV": -1.76, "largest_move_of_a_slab_atom_Å": 0.17, "wavenumbers_cm-1": "227 364 465 508 594 641 1049 1467 1685", "poses_and_their_eV_above_it_on_the_structures_mesh": [["B to 5 Rh; H to 2 Rh; H to 1 Rh", 0.0], ["B to 4 Rh; H to 2 Rh", 0.02], ["B to 3 Rh; H to 1 Rh (×2)", 0.35], ["B to 3 Rh; H to 2 Rh", 0.39]], "structure_Å": "B1 0.00 0.00 0.16; H2 -0.66 -0.81 1.04; H3 0.70 0.86 0.89; Rh(s) 1.17 -0.75 -1.41; Rh(s) -0.97 1.00 -1.41; Rh(s) 1.44 1.77 -0.57; Rh(s) -2.33 -0.71 0.04; Rh(s) -0.24 -2.42 0.04"}, "run_times": ["a search for a fragment's poses with the learned potential PET-MAD (75 atoms): 155 s on 16 vCPUs (AMD EPYC).", "relaxations with a learned potential, and not DFT (75 atoms): 15 s on one shared H100.", "rev-vdW-DF2 relaxation of a slab, 5 runs (72 to 75 atoms): 34 to 118 s each on 16 vCPUs (AMD EPYC, Intel Xeon).", "rev-vdW-DF2 single point on a slab, with a search for lower electronic states, 4 runs (72 to 75 atoms): 25 to 507 s each on 16 vCPUs (AMD EPYC, Intel Xeon).", "r²SCAN+rVV10 single point on a slab, with a search for lower electronic states, 2 runs (72 to 75 atoms): 122 to 172 s each on 16 vCPUs (AMD EPYC).", "optB88-vdW single point on a slab, with a search for lower electronic states, 2 runs (72 to 75 atoms): 38 to 75 s each on 16 vCPUs (AMD EPYC, Intel Xeon).", "RPBE single point on a slab, with a search for lower electronic states, 2 runs (72 to 75 atoms): 29 to 44 s each on 16 vCPUs (AMD EPYC).", "rev-vdW-DF2 force constants of an adsorbate by finite differences in the DFT code (75 atoms): 276 s on 16 vCPUs (AMD EPYC)."]}